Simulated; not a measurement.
{"formula": "NH4MgPO4·6H2O", "space_group": "Pmn2_1", "property": "point defect", "of": {"defect": "C on O's site", "site_is_one_of": [["O", "2a", 0, 0.4469, 0.2819], ["O", "2a", 0, 0.5198, 0.8714], ["O", "2a", 0, 0.7314, 0.6752], ["O", "2a", 0, 0.8163, 0.4412], ["O", "4b", 0.1839, 0.3755, 0.6918], ["O", "4b", 0.2062, 0.0304, 0.2411], ["O", "4b", 0.2224, 0.235, 0.4718]]}, "method": {"name": "r²SCAN+rVV10 supercell at one k-point, searched from several starting structures in PBEsol, corrected for its size, and set against HSE06's band edges", "program": "VASP 6.6.1, with our DFT code for the band edges and the permittivity, and pydefect 0.10.1 for the correction", "known_error": "Twenty-four acceptors' levels were 0.26 eV from measured ones on average, and mostly too deep; formation energies were 0.5 eV off for Schottky and Frenkel pairs, nearly all in halides, and a like calculation of neutral oxygen vacancies was 0.8 eV off."}, "notes": ["Only the nearest neighbours are listed, so longer bonds may be left out.", "The remaining notes are on the crystal's structure and ground state.", "In a crystal of molecules, the gap in r²SCAN+rVV10 was typically 35 to 45% narrower than by G₀W₀ in our tests."], "caution": "Some of these results are doubtful; see the notes after them.", "structure": {"cell": {"a": 6.902, "b": 6.049, "c": 11.128}, "sites": [["N", "2a", 0, 0.1217, 0.0003], ["H", "2a", 0, 0.1449, 0.0915], ["H", "2a", 0, 0.2709, 0.9529], ["H", "2a", 0, 0.678, 0.3959], ["H", "2a", 0, 0.7769, 0.5278], ["H", "4b", 0.1205, 0.0275, 0.9803], ["H", "4b", 0.1169, 0.5084, 0.2412], ["H", "4b", 0.1808, 0.877, 0.7166], ["H", "4b", 0.1798, 0.6673, 0.9331], ["H", "4b", 0.202, 0.2953, 0.5544], ["H", "4b", 0.2512, 0.1245, 0.7298], ["Mg", "2a", 0, 0.1289, 0.3613], ["P", "2a", 0, 0.499, 0.733], ["O", "2a", 0, 0.4469, 0.2819], ["O", "2a", 0, 0.5198, 0.8714], ["O", "2a", 0, 0.7314, 0.6752], ["O", "2a", 0, 0.8163, 0.4412], ["O", "4b", 0.1839, 0.3755, 0.6918], ["O", "4b", 0.2062, 0.0304, 0.2411], ["O", "4b", 0.2224, 0.235, 0.4718]], "relaxed_in": "r²SCAN+rVV10", "starting_structure": "a measured one from the Crystallography Open Database"}, "values": {"stable_charges": null, "transition_levels": null, "formation_energy_with_fermi_level_at_valence_band_top_eV": null, "formation_energy_with_fermi_level_in_mid_gap_eV": null}, "ground_state": {"method": "r²SCAN+rVV10", "program": "our DFT code", "energy_above_hull_meV_per_atom": 0, "magnetic_order": "none"}, "notes_on_the_results": {"notes": ["Charges from +2 to −2 were calculated, in a supercell of 116 atoms whose images lie 9.2 Å apart. There, at one mean-value k-point, away from Γ, VASP relaxed 22 defect structures with PBEsol, and then, with r²SCAN+rVV10, the best at each charge that the defect held. A relaxation stops, often at its first step in the second functional, once it is predicted to gain under 4 meV more in the first or 8 meV in the second, and that gain is counted. One that runs out of steps may have up to 50 meV left. The size correction (after Kumagai and Oba) uses a static permittivity of 5.4 to 6.9 by axis. Of the seven sites that O has, only three were calculated.", "The band edges are HSE06's, by our DFT code, 6.7 eV apart. Aligned by the mean electrostatic potential, HSE06's valence-band top lies 0.79 eV below r²SCAN+rVV10's, and its conduction-band bottom 0.51 eV above r²SCAN+rVV10's, whose gap is 5.42 eV with the supercell's settings. Unless it is said below, a deep level stays put while those edges move, so its depth changes by that edge's shift.", "The defect's levels aren't settled, since at a charge of +2 and 0 a run didn't finish or didn't settle.", "The study goes on without counting those runs of the defect, so none of the numbers below is settled. As the Fermi level rises through the gap, the defect's charge goes from +2 to 0, then −2. (+2/0) lies 2.41 eV above the valence-band top and 4.31 eV below the conduction-band bottom. It takes more than one electron at once (negative U), and there the charge +1 lies 0.20 eV higher. (0/−2) lies 4.40 eV above the valence-band top and 2.32 eV below the conduction-band bottom. It takes more than one electron at once (negative U), and there the charge −1 lies 0.92 eV higher.", "At a charge of −2, it has 3 H at 1.10 Å and 1 P at 1.74 Å, where O had 1 P at 1.54 Å and 3 H at 1.68 to 1.76 Å, and one H atom has moved 0.8 Å towards the defect's site. At a charge of 0, it has 2 H at 1.10 Å and 1 P at 1.83 Å, where O had 1 P at 1.54 Å and 3 H at 1.68 to 1.76 Å (of which 1 H is now 2.60 Å away), and lies 0.9 Å off the site, and one H atom has moved 1.7 Å off its site. At a charge of +2, it has 1 H at 1.11 Å and 1 O at 1.23 Å, where O had 1 P at 1.54 Å and 3 H at 1.68 to 1.76 Å (of which 2 H are now 2.72 to 2.80 Å away and 1 P is now 1.86 Å away), and lies 1.3 Å off the site, and one H atom has moved 1.4 Å off its site.", "Formation energy, not settled: 2.87 eV with the Fermi level in mid-gap (−1.94 eV at the valence-band top and −1.76 eV at the conduction-band bottom), with chemical potentials, counted from the elements at 0 K, of 0.00 eV for C and −2.49 eV for O, in equilibrium with elemental C, N₂ gas at 1000 K and 1 bar, solid H₂O from the Materials Project and solid MgHPO₄·3H₂O from the Materials Project. By these energies the crystal can't form from H₂, N₂ and O₂ at 1000 K and 1 bar (−0.71 eV for H, −1.03 eV for N and −1.10 eV for O), so the growth that needs the least of those gases is taken, whether or not it is the best. Where the energy is below zero, the defect would form until it had moved the Fermi level.", "At a charge of +2 the defect can capture an electron from the conduction-band bottom, which frees 4.11 eV. Its luminescence isn't settled, since its levels aren't, so these numbers are only for information. The atoms then move, by 4.4 amu^½ Å in mass-weighted distance, and give 1.57 eV to phonons, so the emission peaks at 2.53 eV. Of that relaxation, 0.49 eV is the correction for the cell's size, mostly for the ions' polarisation beyond it. The motion and its forces are only those within the cell. By the forces that set off that motion, the phonons' mean energy is 156 meV, and so the Huang–Rhys factor is 10. That makes the band 1.17 eV wide at half its height in the cold, and 1.17 eV at 300 K. The two states' parabolas cross 1.0 eV up, which is the classical barrier to capture without light. Any error in HSE06's gap passes into these energies. This capture is at the level (+2/+1), 2.61 eV above the valence-band top and 4.11 eV below the conduction-band bottom. That isn't among the levels above, since the state at a charge of +1 misses being stable by 0.20 eV where it comes nearest. In that state, with one unpaired electron and 61% of the atoms' spin on one C, it has 1 H at 1.09 Å and 1 P at 1.80 Å, where O had 1 P at 1.54 Å and 3 H at 1.68 to 1.76 Å (of which 2 H are now 2.32 to 2.68 Å away), and lies 1.1 Å off the site, and one H atom has moved 1.5 Å off its site.", "At a charge of +2 and 0 at least one starting structure didn't settle, or rearranged the whole cell, and is left out. It didn't settle on every site, so a lower one may have been missed."]}, "run_times": {"this_property": ["Our DFT code, r²SCAN single point (58 atoms, 24 k-points): 25 s on 4 vCPUs (AMD EPYC).", "Our DFT code, r²SCAN single point (58 atoms, 90 k-points): 10 s on 16 vCPUs (AMD EPYC).", "Our DFT code, r²SCAN single point with band energies, 3 runs (58 atoms): from 16 s (24 k-points, bands at 58 k-points) to 25 s (75 k-points, bands at 4 k-points) on 16 vCPUs, summing to 64 s.", "Our DFT code, HSE06 single point with band energies (58 atoms, 18 k-points, bands at 1 k-point): 94 s on 16 vCPUs (AMD EPYC).", "Our DFT code, r²SCAN DFPT Γ-point phonons, permittivity and Born charges with their ground state (58 atoms, 24 k-points, further k-points of its own for the field's response): 4.7 min on 16 vCPUs (Intel Xeon).", "pydefect, finite-size charge corrections, 30 runs: 2 to 3 s each on 4 vCPUs, summing to 63 s.", "Its runs, timed or not, include those on the perfect crystal, and any on an element, but not those behind its hull of competing phases."]}}